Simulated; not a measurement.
{"formula": "LiCa2RuO6", "space_group": "P2_1/c", "property": "electric field gradients and quadrupole couplings", "method": {"name": "r²SCAN", "program": "dft", "known_error": "In our tests on 74 crystals, none a known magnet or with a U, 83 quadrupole couplings lay typically 10% from the measured ones, but small ones can be far off, and in four salts with nearly degenerate d orbitals Fe's Mössbauer splittings were mostly 1.6 to 3 times too large."}, "notes": ["The gradients are for atoms at rest. Vzz is the tensor's principal value of largest size. A coupling is the size of eQVzz/h, for the isotope's tabulated quadrupole moment Q (Stone, IAEA, INDC(NDS)-0833, 2021). A site's number counts its element's sites in the structure's order.", "The gradients are those of the magnetic state, whose order, uneven filling of the orbitals or slight distortion can give a site a gradient or an asymmetry that the structure's symmetry forbids. Where it makes a site's atoms differ, the largest is given. An NQR line leaves out the hyperfine field of that order, which would split it.", "The remaining notes are on the crystal's structure and ground state.", "Without a U, r²SCAN can turn an insulating oxide or halide with moments into a metal.", "r²SCAN can give a metal moments that are too large, or that the real one lacks, and can choose the wrong order."], "caution": "Some of these results are doubtful; see the notes after them.", "values": {"sites": {"Li": {"Vzz_1e21_V_per_m2": -0.07, "asymmetry": 0.61, "Vzz_axis": "at 20° to its shortest bond (to O)", "isotope": "7Li", "quadrupole_coupling_size_MHz": 0.07, "highest_NQR_line_MHz": 0.037}, "Ca": {"Vzz_1e21_V_per_m2": -1.76, "asymmetry": 0.37, "isotope": "43Ca", "quadrupole_coupling_size_MHz": 1.74, "highest_NQR_line_MHz": 0.368}, "Ru": {"Vzz_1e21_V_per_m2": 3.55, "asymmetry": 0.41, "isotope": "101Ru", "quadrupole_coupling_size_MHz": 39.4, "highest_NQR_line_MHz": 11.5}, "O1": {"Vzz_1e21_V_per_m2": 3.49, "asymmetry": 0.29, "isotope": "17O", "quadrupole_coupling_size_MHz": 2.16, "highest_NQR_line_MHz": 0.638}, "O2": {"Vzz_1e21_V_per_m2": 3.05, "asymmetry": 0.56, "isotope": "17O", "quadrupole_coupling_size_MHz": 1.89, "highest_NQR_line_MHz": 0.536}, "O3": {"Vzz_1e21_V_per_m2": 3.23, "asymmetry": 0.61, "isotope": "17O", "quadrupole_coupling_size_MHz": 2.0, "highest_NQR_line_MHz": 0.564}}}, "structure": {"cell": {"a": 5.326, "b": 5.583, "c": 9.183, "beta": 124.89}, "sites": [["Li", "2a", 0, 0, 0], ["Ca", "4e", 0.2312, 0.0666, 0.7467], ["Ru", "2d", 0.5, 0, 0.5], ["O", "4e", 0.1662, 0.186, 0.4557], ["O", "4e", 0.2715, 0.7185, 0.4514], ["O", "4e", 0.3494, 0.0247, 0.2594]], "relaxed_in": "r²SCAN", "starting_structure": "a calculated one from the Alexandria database"}, "ground_state": {"method": "r²SCAN", "program": "dft", "energy_above_hull_meV_per_atom": 43, "magnetic_order": "ferromagnetic"}, "notes_on_the_results": {"notes": ["At Ca, Ru, O1, O2 and O3, a coarser mesh of k-points may change the gradient by up to a quarter, or by 0.04 × 10²¹ V/m² where it is small.", "The remaining notes are on the crystal's structure and ground state.", "The ground state leaves out spin–orbit coupling, which is strong on Ru, and can change or remove the moments, and with them the order and any gap."]}, "run_times": {"this_property": ["r²SCAN single point with electric field gradients, 2 runs (20 atoms, spin-polarised): 85 s (420 k-points) and 2.5 min (840 k-points) on 16 vCPUs (Intel Xeon)."]}}